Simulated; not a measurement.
{"film": "amorphous Y₂O₃", "guest": "Ir", "charge": "+1", "method": "Plane-wave PAW DFT in our DFT code, at Γ, in fixed periodic cells with one added atom of the guest. Many starts were proposed by a learned potential, and r²SCAN found every structure here, with a cutoff of 330 eV, coarse grids and a held total spin. Energies are single points at those structures, with a free spin and the program's search for lower electronic states, in r²SCAN, r²SCAN+rVV10 and PBEsol at 570 eV, and in HSE06 and DD-PBE0 at 510 eV. (The cutoffs are smooth, and the program's warnings quote their upper ends, 10% higher.) Another method may prefer another site, spin or path than r²SCAN's. DD-PBE0 is PBE0 with 1/ε∞ of exact exchange, here 0.26. A full shell with a wide gap was tested for a magnetic state only in r²SCAN. There is no spin–orbit coupling, and no thermal or zero-point term. A cell's highest filled and lowest empty Kohn–Sham levels are given where they lie at the guest, shifted for its images, which can put them outside the gap.", "cells": "The film is modelled by 6 periodic cells, with no surface, which were chosen from 12 for a low energy and a wide gap. First the learned potential PET-MAD-S 1.6 quenched them from the melt at a median rate of about 600 K/ps, with springs to keep hot anions from pairing. r²SCAN, in an earlier build of our DFT code, then aged each by keeping whichever of over 100 local disturbances lowered it, and r²SCAN+rVV10 relaxed it to zero stress. This record uses 2 of them.", "check_against_measurements": "This film and charge haven't been checked. In the method's main check, which it missed, singly charged ions' barriers in SiO₂ and As₂Se₃ were about a quarter too low. Six looser comparisons were from 56% too low to 31% too high, and four disputed or doubtful measurements were missed by factors of 2 to 9.", "known_errors": "Cells' barriers scatter by a median 21% of their mean. A missed chain leaves a barrier too high, and a missed site too low. Searched twice as hard from another seed, 11 barriers under 2.8 eV moved by a mean of 7% (37% at worst). Higher ones are usually too high: 11 moved by a mean of 12% (39% at worst), mostly downwards. The RPA, at r²SCAN's structures, differed from 113 full shells' barriers by a mean of 4%, and VASP's r²SCAN from 14 barriers by 1%. In cells four times as large, 9 barriers at charge +1 moved by a mean of 1.4%, and 3 other saddles weren't found again. Real films have rarer and deeper traps, and other defects, than a few small cells do.", "film_alone": {"atoms_in_a_cell": {"O": 63, "Y": 42}, "density_g_per_cm3": 5.17, "r²SCAN_permittivity_at_Γ_as_a_median_of_three_cells": {"static": 17.87, "optical": 3.85}, "gap_at_Γ_eV": {"r²SCAN": 4.31, "r²SCAN+rVV10": 4.23, "PBEsol": 3.71, "HSE06": 5.28, "DD-PBE0": 6.1}}, "definitions": "A cell's barrier is the highest top on the lowest chain of hops found that takes the guest from its lowest site to a site at least 10 Å away, and counts from the lowest site. The search, in r²SCAN, pulled the guest from the low sites in many directions, ran elastic bands between some of them, converged the saddles that mattered, and relaxed to both sides of each. The other methods were run only at the first site and r²SCAN's one or two highest tops, so they can miss their own highest. It's that atom's own barrier, with no field and no other defect. The charge is the whole cell's, and the barrier has no correction for its images. The film's strain energy is that of its atoms as they stand, with the guest taken away, over the untouched film. Its lasting change compares the last site with the first, each emptied and relaxed. Two of the film's atoms count as bonded up to 0.33 Å over their covalent radii's sum, unless both are Si, Ge, B or P and they share two or more N, O or C neighbours. A bond is listed as broken or made only if their distance also changes by over 0.5 Å, and a metal's contacts with metals, Si or Ge aren't listed.", "this_charge's_mean_energy_over_the_stablest_at_mid-gap_eV": {"r²SCAN": 0.0, "HSE06": 0.0}, "mean_barrier_eV": {"r²SCAN": 3.96, "r²SCAN+rVV10": 3.95, "PBEsol": 3.69, "HSE06": 4.01, "DD-PBE0": 4.02}, "methods_spread_percent_of_r²SCAN's": 8, "methods_agree_on_the_cells'_order": true, "rates": {"about": "log₁₀ of the rate a second of such a move, from each method's mean barrier, with an assumed prefactor of 10¹³ a second, no field, and the film and the charge unchanged. An error of 0.2 eV is 1.5 powers of ten at 400 °C.", "100 °C": {"r²SCAN": -40.5, "r²SCAN+rVV10": -40.3, "PBEsol": -36.8, "HSE06": -41.2, "DD-PBE0": -41.3, "r²SCAN's_slowest_and_fastest_cells": [-46.7, -34.2]}, "400 °C": {"r²SCAN": -16.6, "r²SCAN+rVV10": -16.6, "PBEsol": -14.6, "HSE06": -17.0, "DD-PBE0": -17.1, "r²SCAN's_slowest_and_fastest_cells": [-20.1, -13.2]}}, "by_cell": {"cell 1": {"search": "10 paths that a learned potential proposed, 346 pulls and 25 bands met 290 sites and 56 converged saddles, in 23,593 force calls, of which the last 4,682 gained little or nothing.", "barrier_eV": {"r²SCAN": 4.42, "r²SCAN+rVV10": 4.39, "PBEsol": 4.16, "HSE06": 4.59, "DD-PBE0": 4.6}, "r²SCAN": {"lowest_site": {"film's_bonds_changed": {"broken": {"Y–O": 19}, "made": {"Y–O": 20}}, "neighbours_Å": "O 2.01, O 2.07, O 2.12, O 2.13, Y 2.88, Y 3.04", "guest's_Bader_charge_e": 0.32, "cell's_moment_μB": 0, "highest_filled_level": {"over_the_film's_valence_edge_eV": 1.88, "share_on_the_guest": 0.61}, "film's_strain_energy_eV": 1.08, "atoms_within_3.6_Å_of_the_guest_xyz": "O -0.95 -1.70 0.52; O -1.87 0.87 -0.18; O 0.92 1.81 -0.59; O 1.83 -1.08 0.16; Y -0.79 1.88 -2.02; Y 2.23 0.21 -1.81; Y 0.43 -2.75 -0.82; Y -0.23 -0.11 3.03; Y -2.60 -1.02 -1.21; O 1.66 1.03 2.40; Y 0.94 2.90 1.40; O -1.18 2.06 2.56; O 1.40 -1.91 -2.57; O 0.66 0.74 -3.44"}, "highest_top": {"distance_from_the_lowest_site_Å": 5.4, "film's_bonds_changed_since_then": {"broken": {"Y–O": 9}, "made": {"Y–O": 11}}, "neighbours_Å": "O 2.08, O 2.16, O 2.21, O 2.28, O 2.51, Y 2.70, Y 2.71", "guest's_Bader_charge_e": 0.36, "cell's_moment_μB": 0, "highest_filled_level": {"over_the_film's_valence_edge_eV": 1.68, "share_on_the_guest": 0.62}, "lowest_empty_level": {"over_the_film's_valence_edge_eV": 3.29, "share_on_the_guest": 0.5}, "film's_strain_energy_eV": 2.97, "atoms_within_3.6_Å_of_the_guest_xyz": "O 0.81 -0.81 1.73; O 0.55 -1.82 -1.04; O -1.40 0.83 -1.49; O 1.22 1.83 0.61; O -2.29 0.34 0.97; Y -0.45 -2.52 0.85; Y 0.53 2.14 -1.57; Y -0.78 -1.04 -2.68; Y 2.58 -0.76 -1.76; O 1.10 0.30 -3.06; Y -0.16 0.73 3.24; O -2.54 -2.41 0.41; Y -2.45 2.49 0.62; Y -3.44 -0.60 -0.68"}, "hops": [{"top_eV": 3.77, "neighbours_at_the_top_Å": "O 1.98, O 2.13, O 2.18, O 2.39, Y 2.73, Y 2.82", "next_site_eV": 2.22, "neighbours_there_Å": "O 2.05, O 2.12, O 2.19, O 2.24", "guest_moves_Å": 4.1, "film's_largest_move_Å": 1.6, "lesser_sites_passed": 5}, {"top_eV": 3.57, "top_is": "the highest point of a pull or a band, as no saddle converged", "neighbours_at_the_top_Å": "O 1.95, O 2.00, O 2.26, Y 2.83", "next_site_eV": 1.38, "neighbours_there_Å": "O 2.02, O 2.05, O 2.06, O 2.15, Y 2.72, Y 2.77", "guest_moves_Å": 2.0, "film's_largest_move_Å": 0.8}, {"top_eV": 3.46, "top_is": "the highest point of a pull or a band, as no saddle converged", "neighbours_at_the_top_Å": "O 2.00, O 2.01, O 2.29, O 2.29, Y 2.74", "next_site_eV": 1.13, "neighbours_there_Å": "O 2.05, O 2.13, O 2.15, O 2.22, Y 3.11, Y 3.60", "guest_moves_Å": 2.2, "film's_largest_move_Å": 1.1}, {"top_eV": 4.12, "top_is": "the highest point of a pull or a band, as no saddle converged", "neighbours_at_the_top_Å": "O 1.89, O 2.00, O 2.44, Y 2.72, Y 2.92, Y 2.94", "next_site_eV": 2.86, "neighbours_there_Å": "O 2.07, O 2.08, O 2.10, O 2.20, Y 2.68, Y 2.75, Y 2.78", "guest_moves_Å": 4.5, "film's_largest_move_Å": 1.2, "lesser_sites_passed": 6}, {"top_eV": 4.42, "neighbours_at_the_top_Å": "O 2.08, O 2.16, O 2.21, O 2.28, O 2.51, Y 2.70, Y 2.71", "next_site_eV": 2.25, "neighbours_there_Å": "O 2.04, O 2.09, O 2.13, O 2.14, Y 2.75", "guest_moves_Å": 1.5, "film's_largest_move_Å": 1.2, "lesser_sites_passed": 2}, {"top_eV": 3.94, "top_is": "the highest point of a pull or a band, as no saddle converged", "neighbours_at_the_top_Å": "O 1.86, O 1.88, Y 3.17", "next_site_eV": 2.43, "neighbours_there_Å": "O 2.03, O 2.08, O 2.12, O 2.15", "guest_moves_Å": 4.3, "film's_largest_move_Å": 2.9, "lesser_sites_passed": 7}], "film's_bonds_changed_at_the_end": {"broken": {"Y–O": 13}, "made": {"Y–O": 16}}, "lasting_change_in_the_film_eV": 1.69}}, "cell 2": {"search": "10 paths that a learned potential proposed, 478 pulls and 22 bands met 280 sites and 70 converged saddles, in 23,877 force calls, of which the last 5,219 gained little or nothing.", "barrier_eV": {"r²SCAN": 3.5, "r²SCAN+rVV10": 3.51, "PBEsol": 3.22, "HSE06": 3.43, "DD-PBE0": 3.45}, "r²SCAN": {"lowest_site": {"film's_bonds_changed": {"broken": {"Y–O": 4}, "made": {"Y–O": 5}}, "neighbours_Å": "O 2.02, O 2.10, O 2.11, O 2.17, Y 2.77", "guest's_Bader_charge_e": 0.33, "cell's_moment_μB": 0, "highest_filled_level": {"over_the_film's_valence_edge_eV": 1.45, "share_on_the_guest": 0.63}, "film's_strain_energy_eV": 1.76, "atoms_within_3.6_Å_of_the_guest_xyz": "O -1.41 0.20 1.44; O 1.58 0.42 1.32; O 1.64 -0.28 -1.30; O -1.62 -0.76 -1.23; Y 0.22 -2.01 -1.90; Y 0.05 2.00 2.18; Y -2.36 -1.83 0.68; Y 2.74 -1.36 0.34; Y -2.10 1.16 -2.31; O 1.32 -3.06 -0.35; Y 1.17 0.96 -3.02; O 1.15 3.14 0.67; Y 2.93 2.01 -0.14; O -0.99 -2.86 1.92"}, "highest_top": {"distance_from_the_lowest_site_Å": 5.2, "film's_bonds_changed_since_then": {"broken": {"Y–O": 2}, "made": {"Y–O": 2}}, "neighbours_Å": "O 2.06, O 2.14, O 2.15, O 2.26, Y 2.65, Y 2.72, Y 2.78", "guest's_Bader_charge_e": 0.33, "cell's_moment_μB": 0, "highest_filled_level": {"over_the_film's_valence_edge_eV": 1.36, "share_on_the_guest": 0.61}, "lowest_empty_level": {"over_the_film's_valence_edge_eV": 3.48, "share_on_the_guest": 0.48}, "film's_strain_energy_eV": 3.36, "atoms_within_3.6_Å_of_the_guest_xyz": "O -0.97 -1.43 -1.11; O 0.34 1.89 0.95; O -1.57 -0.36 1.42; O 1.73 -0.56 -1.34; Y 0.91 0.30 2.47; O -1.59 1.46 -1.57; Y -0.11 0.13 -2.71; Y -0.44 -2.53 1.06; Y -2.83 -0.03 -0.45; O 2.88 0.80 1.23; Y -0.10 3.11 -0.95; O 1.26 1.93 -2.36; O 1.16 -1.86 2.55; Y 3.09 1.21 -1.06; Y 2.59 -2.44 -0.46"}, "hops": [{"top_eV": 2.66, "neighbours_at_the_top_Å": "O 1.97, O 2.12, O 2.15, O 2.36, Y 2.84", "next_site_eV": 0.34, "neighbours_there_Å": "O 2.04, O 2.07, O 2.14, O 2.19, Y 2.75, Y 2.82", "guest_moves_Å": 2.1, "film's_largest_move_Å": 0.4, "lesser_sites_passed": 2}, {"top_eV": 3.36, "neighbours_at_the_top_Å": "O 2.02, O 2.07, O 2.08, Y 2.65, O 2.65, Y 2.68", "next_site_eV": 1.51, "neighbours_there_Å": "O 1.99, O 2.07, O 2.07, O 2.11, Y 2.76, Y 2.79", "guest_moves_Å": 3.0, "film's_largest_move_Å": 1.3, "lesser_sites_passed": 4}, {"top_eV": 3.5, "neighbours_at_the_top_Å": "O 2.06, O 2.14, O 2.15, O 2.26, Y 2.65, Y 2.72, Y 2.78", "next_site_eV": 0.94, "neighbours_there_Å": "O 2.06, O 2.08, O 2.13, O 2.25, Y 2.66, Y 2.80", "guest_moves_Å": 2.6, "film's_largest_move_Å": 1.3, "lesser_sites_passed": 3}, {"top_eV": 3.11, "neighbours_at_the_top_Å": "O 1.84, O 1.88, Y 2.75, Y 3.22", "next_site_eV": 0.86, "neighbours_there_Å": "O 2.01, O 2.10, O 2.12, O 2.13", "guest_moves_Å": 3.1, "film's_largest_move_Å": 1.4, "lesser_sites_passed": 3}, {"top_eV": 2.76, "neighbours_at_the_top_Å": "O 1.87, O 1.98, Y 2.78, Y 3.14", "next_site_eV": 1.69, "neighbours_there_Å": "O 1.99, O 2.12, O 2.15, O 2.16, Y 2.69, Y 3.70", "guest_moves_Å": 2.2, "film's_largest_move_Å": 1.6, "lesser_sites_passed": 2}, {"top_eV": 2.96, "neighbours_at_the_top_Å": "O 1.98, O 2.05, O 2.19, O 2.65, Y 2.77, Y 2.91", "next_site_eV": 1.6, "neighbours_there_Å": "O 2.06, O 2.06, O 2.15, O 2.21, Y 2.62", "guest_moves_Å": 1.7, "film's_largest_move_Å": 1.3, "lesser_sites_passed": 1}], "film's_bonds_changed_at_the_end": {"broken": {"Y–O": 10}, "made": {"Y–O": 9}}, "lasting_change_in_the_film_eV": 0.42}}}, "doubts": ["Some of these results are doubtful; see the notes after them."], "notes_on_the_results": {"doubts": ["In cell 1 the guest leaves the film damaged, so a lower way probably exists, which may be a collective one."]}, "run_times": ["further relaxations at one charge, in r²SCAN at the searches' cutoff, in our DFT code, 2 runs (106 atoms): 71 to 95 s each on one H100.", "a stretch of the search for hops, in r²SCAN at the searches' cutoff, in our DFT code, 6 runs (106 atoms): 386 to 1,331 s each on one H100.", "searches for saddles and their ends with a learned potential, and not DFT, 4 runs (106 atoms): 629 to 927 s each on one shared H100.", "saddles from proposed paths, in r²SCAN at the searches' cutoff, in our DFT code, 2 runs (106 atoms): 251 to 321 s each on one H100.", "bands that could complete a lower chain, in r²SCAN at the searches' cutoff, in our DFT code, 4 runs (106 atoms): 53 to 65 s each on one H100.", "single points in r²SCAN, with the search for lower states, in our DFT code, 8 runs (105 to 106 atoms): 167 to 1,489 s each on 8 vCPUs (AMD EPYC 9755, Intel Xeon 6975P-C).", "single points in r²SCAN, then r²SCAN+rVV10, then PBEsol, with the search for lower states, in our DFT code, 5 runs (106 atoms): 359 to 500 s each on 8 vCPUs (AMD EPYC 9755).", "single points in HSE06, then DD-PBE0, with the search for lower states, in our DFT code, 5 runs (106 atoms): 34 to 52 s each on one H100.", "relaxations of the film with the guest taken out, in r²SCAN at the searches' cutoff, in our DFT code, 2 runs (105 atoms): 227 to 476 s each on 4 vCPUs (AMD EPYC 9755)."]}